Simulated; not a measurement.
{"title": "Diffusion of Sn through IrO₂, by Ir vacancies", "series": ["Guests in IrO₂, on the Ir site", "Sn in conducting borides, oxides and phosphides, on a metal's site"], "method": "Plane-wave PAW DFT in our DFT code, in a neutral periodic cell of the ideal crystal, of fixed size, at 0 K, with no zero-point energy or spin–orbit coupling. The learned potential PET-MAD-S 1.6 proposed starting structures, and gives none of the values. r²SCAN relaxed them with quicker settings: a 2×2×2 k-mesh, a smearing of 0.2 eV, coarser grids, larger cores for a host's late metals, and plane waves that fade out around 390 eV. r²SCAN's energies are single points at those structures, on a 5×5×5 mesh (interpolated from a coarser one) with that cutoff at 570 eV and a search for lower electronic and magnetic states, and are extrapolated from a smearing of 0.1 eV to none. PBEsol, RPBE and optB86b-vdW gave single points on the coarse mesh, with spin only where r²SCAN has moments and with those structures stretched to each one's own lattice, and take r²SCAN's correction for the mesh.", "search": "The potential found 20 forms and tried 117 paths between them. r²SCAN then made 17 relaxations, screened the saddles that could matter by single points, and made 15 climbing-image elastic bands, from bent starts. No saddle's vibrations were calculated. The search allows one vacancy, within 5.7 Å of the guest, and at most one host atom on a wrong site, so it leaves out clusters of vacancies. This is diffusion through the perfect lattice, while in a real film grain boundaries are often much faster.", "definitions": "The migration barrier is the highest saddle of the lowest path found on which the guest can travel without end, over the defect's lowest form. The pair has to travel as a whole, so the vacancy must also get round the guest, or leave it and come back. A binding energy is positive where the two attract. The activation energies are the highest saddle over the lone guest on its site, with and without the cost of making the vacancy, and hold at low temperature while few guests are paired. But where a vacancy costs less than the binding energy, most guests on these sites are paired in equilibrium, so the one with equilibrium vacancies counts from the pair, and equals the migration barrier. Clusters aren't allowed for. A guest that prefers another sort of site has to pay that difference too. A removed host atom goes to a reservoir at either of two limits. Each is where the host meets that pure element (face-centred cubic Ir; O₂ gas) or, if that comes first, where the other element's vacancies cost nothing. Each method has its own limits, which are named as in r²SCAN. These are outer bounds, which ignore antisites, the host's other compounds and any that the guest would form. A relaxation volume is by how much the defect would swell the crystal at a fixed shape (which the bulk modulus also assumes), and directions are on the conventional cell's three axes.", "known_errors": "Against measurements, the main method's activation energies with equilibrium vacancies, taken at a pure element's chemical potential or midway between the two and not at these records' narrower limits, were 51% off on average (2.25 eV, and at worst 101% too high, for Mo in MoSi₂) for 10 cases in TiC, ZrC, NbC, NiAl, MoSi₂, TiSi₂, CoSi₂ and TiN, and 9 were too high. That misses our mark for the values. The other functionals erred alike. The cell's size and the search's limits explain a part. The rest, which wasn't tested, is probably that real samples are off stoichiometry, and diffuse by clusters of defects or along boundaries. So diffusion in a real film may be many decades faster. The barrier wasn't checked apart from the other terms. In tests, a final mesh 1.6 times as dense moved 9 barriers by 0.01 eV on average (0.4% of their size, and 0.03 eV at most), and 21 vacancies' formation energies by 0.03 eV on average (1.4% of their size, and 0.13 eV at most). Cells of twice the size moved 14 barriers by 0.09 eV on average (3.0% of their size, and 0.39 eV at most), and 12 vacancies' formation energies by 0.07 eV on average (2.3% of their size, and 0.29 eV at most). VASP in our DFT code's place moved 7 barriers by 0.01 eV on average (0.3% of their size, and 0.02 eV at most), and 4 vacancies' formation energies by 0.01 eV on average (0.3% of their size, and 0.02 eV at most). The search can miss a lower path or form. Of 53 routes that a test searched again, twice as hard and with other potentials, 4 ended with a saddle or a resting form over 0.1 eV lower, and 2 with one that much higher, by up to 23% of the barrier. Binding energies are less sure in proportion. The denser mesh moved 7 of them by 0.03 eV on average (9% of their size, and 0.06 eV at most), and the larger cells moved 10 by 0.04 eV (10%, and 0.14 eV at most).", "doubts": ["Some of these results are doubtful; see the notes after them."], "host": {"name": "IrO₂", "structure": "rutile", "space_group": "P4_2/mnm (136)", "r²SCAN lattice constants, Å": [4.488, 4.488, 3.161], "r²SCAN bulk modulus, GPa": 305, "supercell": "144 sites, at least 12.69 Å from their images", "formation energy, eV per atom": {"r²SCAN": -0.95, "PBEsol": -0.88, "RPBE": -0.61, "optB86b-vdW": -0.95}, "r²SCAN mean Bader charges, e": {"Ir": 1.86, "O": -0.93}, "r²SCAN chemical potentials, in eV from the pure elements'": {"Ir-rich": {"Ir": 0.0, "O": -1.43}, "O-rich": {"Ir": -2.86, "O": 0.0}}}, "values": {"migration barrier, eV": {"r²SCAN": 4.96, "PBEsol": 4.71, "RPBE": 4.11, "optB86b-vdW": 4.57}, "vacancy's formation energy, eV": {"against pure Ir": {"r²SCAN": 3.88, "PBEsol": 2.99, "RPBE": 2.2, "optB86b-vdW": 3.08}, "Ir-rich": {"r²SCAN": 3.88, "PBEsol": 2.99, "RPBE": 2.2, "optB86b-vdW": 3.08}, "O-rich": {"r²SCAN": 1.02, "PBEsol": 0.34, "RPBE": 0.38, "optB86b-vdW": 0.24}}, "activation energy with equilibrium vacancies, eV": {"Ir-rich": {"r²SCAN": 8.8, "PBEsol": 7.68, "RPBE": 6.28, "optB86b-vdW": 7.62}, "O-rich": {"r²SCAN": 5.95, "PBEsol": 5.02, "RPBE": 4.46, "optB86b-vdW": 4.78}}, "binding energy of the lowest pair, eV": {"r²SCAN": 0.03, "PBEsol": 0.03, "RPBE": 0.02, "optB86b-vdW": 0.03}, "activation energy at a fixed concentration of vacancies, eV": {"r²SCAN": 4.92, "PBEsol": 4.69, "RPBE": 4.08, "optB86b-vdW": 4.54}, "r²SCAN binding energy of a pair 5.49 Å apart, eV": 0.01, "the path's highest hop that moves the guest": {"in which": "the guest moves 3.31 Å", "its top over the lowest pair, eV": {"r²SCAN": 3.42, "PBEsol": 3.1, "RPBE": 2.95, "optB86b-vdW": 3.04}}, "directions": "That barrier is for travel in all three dimensions.", "agreement": "r²SCAN, PBEsol, RPBE and optB86b-vdW put the migration barrier from 4.11 to 4.96 eV, a spread of 17% of r²SCAN's value."}, "rates": {"about": "Each is log₁₀ of a rate in s⁻¹, as ν exp(−E/kT) with that functional's energy. ν is 4.6 THz, the frequency in a sine-shaped well of the limiting hop's r²SCAN height, length and mass. That leaves out the entropy and the number of equivalent hops, which can add two or more decades, and an error of 0.1 eV is 0.75 decades at 400 °C.", "one pair's passages over the highest saddle": {"100 °C": {"r²SCAN": -54.3, "PBEsol": -51.0, "RPBE": -42.8, "optB86b-vdW": -49.0}, "400 °C": {"r²SCAN": -24.4, "PBEsol": -22.6, "RPBE": -18.1, "optB86b-vdW": -21.5}, "800 °C": {"r²SCAN": -10.6, "PBEsol": -9.5, "RPBE": -6.6, "optB86b-vdW": -8.8}}}, "the lowest form, in r²SCAN": {"form": "The guest is on a site of Ir, 0.02 Å from its centre. Empty site: Ir (5.7 Å from the guest).", "guest's nearest atoms' distances, Å": {"O": [2.01, 2.01, 2.03, 2.04, 2.06, 2.06]}, "guest's Bader charge, e": 2.61, "guest's Bader volume, Å³": 9.7, "guest's moment, μB": 0.0, "relaxation volume, Å³": 0.6, "atoms around the guest (x y z from it, Å)": "O -1.43 -1.42 0.01; O 1.42 1.43 0.01; O -0.88 0.88 -1.60; O 0.87 -0.87 1.63; O 0.87 -0.88 -1.64; O -0.88 0.88 1.64; Ir -0.01 0.01 3.19; Ir -0.01 0.01 -3.20; O 3.10 -1.38 -0.02; O 1.39 -3.10 -0.02; O -3.11 1.40 0.02; O -1.40 3.11 0.02"}, "the highest saddle, in r²SCAN": {"on a hop in which": "an atom of Ir moves 2.4 Å", "that atom's nearest atoms' distances, Å": {"O": [1.69, 1.88, 1.95]}, "guest's nearest atoms' distances, Å": {"O": [2.01, 2.04, 2.04, 2.05, 2.05, 2.05]}, "guest's Bader charge, e": 2.6, "guest's Bader volume, Å³": 9.8, "guest's moment, μB": 0.0, "relaxation volume, Å³": 8.5, "atoms around the guest (x y z from it, Å)": "O -1.43 -1.41 0.00; O 1.58 1.28 0.14; O -0.87 0.89 -1.62; O 0.87 -0.88 -1.63; O -0.88 0.87 1.63; O 0.86 -0.90 1.63; Ir 0.01 0.01 -3.19; Ir -0.02 -0.02 3.19; O -1.44 3.04 0.01; O 1.38 -3.11 0.01; O -3.13 1.37 0.01; O 3.11 -1.41 0.01"}, "path": {"about": "Energies here are r²SCAN's with the quicker settings, over form A, which is the lowest with the final ones. These hops can be repeated without end, and each round advances the guest by 2.74 Å along [0 1 1] on average.", "forms": {"A": {"energy, eV": 0.0, "form": "The guest is on a site of Ir, 0.02 Å from its centre. Empty site: Ir (5.7 Å from the guest)."}, "B": {"energy, eV": 2.32, "form": "The guest is on a site of Ir, 0.01 Å from its centre. Empty or shared sites: Ir (5.5 Å from the guest), Ir (5.7 Å from the guest). An atom of Ir (5.7 Å from the guest) lies off the sites, 1.84 Å from an atom of O."}, "C": {"energy, eV": 0.02, "form": "The guest is on a site of Ir, 0.01 Å from its centre. Empty site: Ir (5.5 Å from the guest)."}, "D": {"energy, eV": 2.13, "form": "The guest is on a site of Ir, 0.13 Å from its centre. Empty or shared sites: Ir (3.4 Å from the guest), Ir (5.4 Å from the guest). An atom of Ir (3.7 Å from the guest) lies off the sites, 1.84 Å from an atom of O."}, "E": {"energy, eV": 0.07, "form": "The guest is on a site of Ir, 0.15 Å from its centre. Empty site: Ir (3.4 Å from the guest)."}, "F": {"energy, eV": 2.22, "form": "The guest is on a site of Ir, 0.11 Å from its centre. Empty or shared sites: Ir (3.4 Å from the guest), Ir (4.4 Å from the guest). An atom of Ir (3.6 Å from the guest) lies off the sites, 1.85 Å from an atom of O."}, "G": {"energy, eV": 0.03, "form": "The guest is on a site of Ir, 0.01 Å from its centre. Empty site: Ir (4.5 Å from the guest)."}, "H": {"energy, eV": 2.24, "form": "The guest is on a site of Ir, 0.06 Å from its centre. Empty or shared sites: Ir (3.5 Å from the guest), Ir (4.4 Å from the guest). An atom of Ir (3.7 Å from the guest) lies off the sites, 1.84 Å from an atom of O."}, "I": {"energy, eV": 0.25, "form": "The guest is on a site of Ir, 0.09 Å from its centre. Empty site: Ir (3.5 Å from the guest)."}}, "hops": [{"from": "A", "to": "B", "in which": "an atom of Ir moves 2.37 Å", "top, eV": 4.91}, {"from": "B", "to": "C", "in which": "an atom of Ir moves 1.26 Å", "top, eV": 3.2}, {"from": "C", "to": "D", "in which": "an atom of Ir moves 1.28 Å", "top, eV": 3.01}, {"from": "D", "to": "E", "in which": "an atom of Ir moves 2.34 Å", "top, eV": 4.84}, {"from": "E", "to": "F", "in which": "an atom of Ir moves 2.36 Å", "top, eV": 4.91}, {"from": "F", "to": "G", "in which": "an atom of Ir moves 1.28 Å", "top, eV": 3.13}, {"from": "G", "to": "H", "in which": "an atom of Ir moves 2.4 Å", "top, eV": 4.96}, {"from": "H", "to": "I", "in which": "an atom of Ir moves 1.22 Å", "top, eV": 2.98}, {"from": "I", "to": "E", "in which": "the guest moves 3.31 Å", "top, eV": 3.43}, {"from": "E", "to": "D", "in which": "an atom of Ir moves 2.34 Å", "top, eV": 4.84}, {"from": "D", "to": "C", "in which": "an atom of Ir moves 1.28 Å", "top, eV": 3.01}, {"from": "C", "to": "B", "in which": "an atom of Ir moves 1.26 Å", "top, eV": 3.2}, {"from": "B", "to": "A", "in which": "an atom of Ir moves 2.37 Å", "top, eV": 4.91}]}, "notes_on_the_results": {"doubts": ["The final run for another saddle fell 0.06 eV into another electronic or magnetic state, and the atoms weren't relaxed again."]}, "run_times": ["r²SCAN relaxation of the perfect supercell, in our DFT code (144 atoms): 59 s on 16 vCPUs (AMD EPYC).", "r²SCAN single points at the full cutoff, on the fine mesh with a search for lower electronic states, and on the coarse mesh, in our DFT code, 2 runs (143 to 144 atoms): 539 to 2,387 s each on 32 vCPUs (AMD EPYC).", "single points in PBEsol, RPBE, optB86b-vdW, in our DFT code, 2 runs (143 to 144 atoms): 159 to 240 s each on 8 vCPUs (AMD EPYC).", "relaxations of a reference crystal or molecule in each functional, in our DFT code, 8 runs (1 to 6 atoms): 8 to 46 s each on 8 vCPUs (AMD EPYC).", "a search for forms and paths with the learned potential PET-MAD-S 1.6, which only proposes structures (143 atoms): 2,655 s on 8 vCPUs (Intel Xeon).", "a stretch of the search for the lowest path, which is many r²SCAN relaxations and elastic bands, in our DFT code (143 atoms): 518 s on one H100.", "r²SCAN single points at the full cutoff, on the fine mesh with a search for lower electronic states, and on the coarse mesh, in our DFT code, 9 runs (143 to 144 atoms): 49 to 235 s each on one H100.", "single points in PBEsol, RPBE, optB86b-vdW, in our DFT code, 2 runs (143 to 144 atoms): 21 to 229 s each on one H100.", "a search for single sites' forms with the learned potential PET-MAD-S 1.6, which only proposes structures, 2 runs (143 to 144 atoms): 139 to 1,328 s each on 4 vCPUs (AMD EPYC, Intel Xeon).", "r²SCAN relaxations of one site, in our DFT code, 2 runs (143 to 144 atoms): 60 to 71 s each on 8 vCPUs (AMD EPYC)."]}